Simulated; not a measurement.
{"formula": "Fr2AgScF6", "space_group": "Fm-3m", "property": "band gap", "method": {"name": "HSE06, without phonons or spin–orbit coupling, but for the values that name the coupling", "program": "dft"}, "notes": ["The change that spin–orbit coupling makes to the gap is from HSE06 made self-consistent with it.", "The remaining notes are on the crystal's structure and ground state.", "Nearly all the compounds of Fr from which the hull is built are copies of like elements' compounds, so a missing competing phase is likelier than usual."], "structure": {"cell": {"a": 9.065}, "sites": [["Fr", "8c", 0.25, 0.25, 0.25], ["Ag", "4a", 0, 0, 0], ["Sc", "4b", 0.5, 0.5, 0.5], ["F", "24e", 0.2761, 0, 0]], "relaxed_in": "r²SCAN", "starting_structure": "a guess, made by putting other elements into another crystal's structure, with its cell estimated from like compounds, by learned potentials and a fit to DFT's volumes"}, "values": {"band_gap_eV": 5.55, "gap_type": "indirect", "valence_top_at": "L", "conduction_bottom_at": "Γ", "least_direct_gap_eV": 5.79, "least_direct_gap_at": "Γ", "band_gap_with_spin_orbit_eV": 5.47, "least_direct_gap_with_spin_orbit_eV": 5.69}, "ground_state": {"method": "r²SCAN", "program": "dft", "energy_above_hull_meV_per_atom": 0, "band_gap_eV": 4.11, "band_gap_with_spin_orbit_eV": 4.04, "magnetic_order": "none"}, "notes_on_the_results": {"on_the_method": {"known_error": "In our tests on ten ionic halides to which it gave 4 to 6 eV, HSE06 was 1.1 to 2.6 eV narrower than the measured band gap."}}, "run_times": {"this_property": ["HSE06 single point with band energies, 2 runs (10 atoms, 3×3×3 k-mesh): 9 s (bands at 1 k-point) and 24 s (bands at 3 k-points) on 16 vCPUs (Intel Xeon).", "HSE06+SOC single point with band energies (10 atoms, 3×3×3 k-mesh, bands at 1 k-point): 4.1 min on 32 vCPUs (Intel Xeon).", "Together these used 2.3 vCPU-hours."]}}